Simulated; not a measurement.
{"formula": "LaRhS3", "space_group": "Pnma", "property": "band gap", "method": {"name": "HSE06, without phonons or spin–orbit coupling, but for the values that name the coupling", "program": "dft"}, "values": {"band_gap_eV": 1.28, "gap_type": "direct", "valence_top_at": "Γ", "conduction_bottom_at": "Γ", "least_direct_gap_eV": 1.28, "band_gap_with_spin_orbit_eV": 1.28}, "structure": {"cell": {"a": 7.827, "b": 3.829, "c": 13.073}, "sites": [["La", "4c", 0.0987, 0.25, 0.1708], ["Rh", "4c", 0.3307, 0.25, 0.9498], ["S", "4c", -0.002, 0.25, 0.4006], ["S", "4c", 0.1849, 0.25, 0.7879], ["S", "4c", 0.3395, 0.25, 0.5013]], "relaxed_in": "r²SCAN", "starting_structure": "a calculated one from the Alexandria database"}, "ground_state": {"method": "r²SCAN", "program": "dft", "energy_above_hull_meV_per_atom": 8, "band_gap_eV": 0.86, "magnetic_order": "none"}, "notes_on_the_results": {"notes": ["Spin–orbit coupling doesn't change the gap in r²SCAN on this structure, and so is taken not to change HSE06's."], "on_the_method": {"known_error": "In our tests on 13 compounds of Ru, Rh or Os without moments, to which it gave under 2.3 eV, HSE06's gap was always wider than the measured one, by 0.35 eV on average."}}, "run_times": {"this_property": ["HSE06 single point with band energies (20 atoms, 42 k-points, bands at 6 k-points): 59 s on 16 vCPUs (AMD EPYC).", "HSE06 single point (20 atoms, 42 k-points): 6.7 min on 16 vCPUs (AMD EPYC).", "r²SCAN+SOC single point with band energies (20 atoms, 36 k-points, with a search for the band edges over many further k-points): 34 s on 16 vCPUs (AMD EPYC).", "Together these used 2.2 vCPU-hours.", "Of these, the runs added for a study of the band edges with spin–orbit coupling (methods run: r²SCAN+SOC) used 9.1 vCPU-minutes.", "A calculation may also rest on runs that weren't added for it."]}}